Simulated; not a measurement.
{"formula": "Zr2AgAl", "space_group": "Pmmm", "property": "electric field gradients and quadrupole couplings", "method": {"name": "r²SCAN", "program": "dft", "known_error": "In our tests on 74 crystals, 83 quadrupole couplings of various elements lay typically 10% from the measured ones, and within 25% four times in five, though small ones can be far off."}, "notes": ["The gradients are for atoms at rest. Vzz is the tensor's principal value of largest size. A coupling is the size of eQVzz/h, for the isotope's tabulated quadrupole moment Q (Stone, IAEA, INDC(NDS)-0833, 2021)."], "caution": "Some of these results are doubtful; see the notes after them.", "structure": {"cell": {"a": 3.199, "b": 4.202, "c": 5.803}, "sites": [["Zr", "2q", 0, 0, 0.2527], ["Ag", "1f", 0.5, 0.5, 0], ["Al", "1h", 0.5, 0.5, 0.5]], "relaxed_in": "r²SCAN", "starting_structure": "a calculated one from the Alexandria database"}, "values": {"sites": {"Zr": {"Vzz_1e21_V_per_m2": -5.55, "asymmetry": 0.64, "isotope": "91Zr", "quadrupole_coupling_size_MHz": 23.6, "highest_NQR_line_MHz": 6.62}, "Ag": {"Vzz_1e21_V_per_m2": -5.12, "asymmetry": 0.61}, "Al": {"Vzz_1e21_V_per_m2": -2.28, "asymmetry": 0.3, "Vzz_axis": "along b", "isotope": "27Al", "quadrupole_coupling_size_MHz": 8.09, "highest_NQR_line_MHz": 2.39}}}, "ground_state": {"method": "r²SCAN", "program": "dft", "energy_above_hull_meV_per_atom": 102, "magnetic_order": "none"}, "notes_on_the_results": {"notes": ["By Löwdin's projections, Al's p orbital along the axis of Vzz holds 0.91 electrons, and the two across it 0.82 each on average. These counts move charge from anions to cations, so they compare only between sites with like neighbours, and to about 0.03 electron. In our tests an imbalance of under 0.2 electron followed the gradient poorly.", "At Zr and Ag, a coarser mesh of k-points may change the gradient by up to a quarter, or by 0.04 × 10²¹ V/m² where it is small."]}, "run_times": {"this_property": ["r²SCAN single point with electric field gradients, 2 runs (4 atoms): 7 s (5,040 k-points) and 18 s (12,600 k-points) on 16 vCPUs.", "r²SCAN single point (4 atoms, 2,640 k-points): 30 s on 4 vCPUs (Intel Xeon).", "Together these used 8.7 vCPU-minutes."]}}